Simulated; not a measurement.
{"material": "amorphous SiO₂/largely crystalline HfO₂ with an oxide layer of 50% La and 50% W, at 10.9×10¹⁴ cations/cm²", "family": "thinner and thicker dipole layers between amorphous silica and largely crystalline hafnia", "design": {"dopant": "W", "codopant": "La", "share": 50, "cations": 12}, "added_cations_1e14_per_cm2": {"La": 5.44, "W": 5.44}, "method": "Learned potentials made this structure. NEP89 quenched the two films, and PET-MAD relaxed them, and then, with every mass set to 25 u, melted the middle of the stack at 5000 K, held it at 3200 K for 4.5 ps, cooled it to 1400 K in 9 ps and then to 100 K, and relaxed it. r²SCAN at 500 eV (PAW, Γ point, dipole correction) then relaxed it for up to 12 steps, towards 0.12 eV/Å. Atoms tagged 0 stayed where the potentials put them, and those tagged 2 moved as one body. The undoped stacks' and crystalline oxides' values were calculated beforehand in the DFT code, with the same PAW files. A threshold shift is the vacuum step of a blank, which is the same stack with a layer of HfO₂, less this stack's. The blank's layer has as many cations as this one. What HSE06 adds to the blank is taken from a blank with eight. No cell was tested for whether bonds still join the silica to the hafnia.", "check_against_measurements": "At this dose the method failed its check. With La, Al and Y, mean shifts from the blank were 0.37 V off, where predicting no shift gives 0.29, though the three came out in the measured order. From the stack with no layer, which wasn't the check's zero, they were 0.20 V off. The measured values were interpolated or scaled from other doses, and the other elements and quantities are unchecked at this one. Measured with La alone, in other stacks: −55 mV for each 10¹⁴/cm² (Suarez-Segovia et al., IEEE Electron Device Letters), and −0.35 V from a cap of unknown dose (Sato et al., VLSI Symposium 2008). No measured shift was compared for W.", "limits": "There is no silicon channel, gate metal or fixed charge, and the layer was put at the interface by hand. The potentials have no explicit long-range electrostatics. PET-MAD's energies favour large dipoles more than r²SCAN's do, so it probably exaggerates differences between layers. The slab's free faces can set its gap. The melt's height is fixed by an assumed volume for each oxide, which the added thickness mostly repeats.", "note": "This is one small glass. Its step scatters from glass to glass by 0.6 to 1.2 V, depending on the layer, so only the mean of many is a prediction. A state's shares are as the DFT code divides it among the atoms, and another division would give other shares.", "zero_of_the_shifts": "The blank only adds HfO₂ to HfO₂, which should shift nothing, yet its vacuum step lies 0.41 ± 0.05 V from that of the stack with no layer, for an unknown cause. So the zero of these shifts is unsure by about that much, and those from the blank were mostly more negative than the measured ones.", "threshold_shift_of_all_cells_V": {"mean": -0.725, "standard_error": 0.071, "cells": 125, "mean_from_the_stack_with_no_layer": -0.318}, "r2SCAN": {"vacuum_step_hafnia_less_silica_eV": 0.229, "slab_gap_eV": 2.479, "highest_filled_state_shares": {"O": 0.95, "Si": 0.0, "Hf": 0.04, "La": 0.0, "W": 0.0}, "lowest_empty_state_shares": {"O": 0.4, "Si": 0.02, "Hf": 0.0, "La": 0.01, "W": 0.57}, "threshold_shift_V": -2.074, "largest_force_left_eV_per_angstrom": 0.119, "dopants": {"La": {"effective_coordination_number": 5.7, "oxygen_bond_angstrom": 2.428, "share_of_its_oxygens_on_Si": 0.15, "share_of_its_oxygens_on_Hf": 0.71}, "W": {"effective_coordination_number": 4.34, "oxygen_bond_angstrom": 1.817, "share_of_its_oxygens_on_Si": 0.26, "share_of_its_oxygens_on_Hf": 0.3}}, "Si_O_Si_bridges": 43, "oxygens_on_one_Si": 10, "O_O_bonds": 0}, "structure_from_the_learned_potentials": {"cell_angstrom": [10.5, 10.5, 32.0], "elements": "O O Si O O O O Si Si O O Si O O O Si O O Si Si Si O O Si O O O Si O O Si Si O O O O O Si Si O O O Si Si O O Si O O Si O O O O O O O O O Si O Si Si O O O O Si Si O O Si O Hf O Hf O Hf Hf O O Hf Hf O O O O Hf O O O O O O O Hf O Hf O Hf O Hf O O Hf O O Hf O O O Hf O Hf O O O O O Hf O O O Hf O O O O Hf Hf O Hf Hf Hf O O O Hf O O O O O Hf La O La O O O O O W O O O O O O La O O O O O O W O O W W O O La La O W O W O O La O", "tags": "011101000101001110010010000011001100010010101110111010100001101011110111112211121121222211222112111112122111222222221111121112121221121222211222111111111111111111111111111111111111111", "positions_angstrom": [[2.293, 9.936, 7.193], [7.799, 0.487, 9.944], [4.16, 6.35, 11.45], [3.139, 5.222, 10.885], [10.026, 10.475, 7.398], [8.415, 7.782, 18.192], [7.614, 9.796, 6.089], [3.198, 8.731, 6.598], [0.568, 2.601, 8.666], [3.405, 1.432, 12.389], [9.346, 1.275, 5.301], [2.47, 8.47, 12.75], [1.461, 1.271, 8.674], [9.196, 4.045, 5.432], [5.611, 2.788, 11.978], [6.633, 5.934, 9.728], [7.374, 4.581, 12.801], [6.15, 9.936, 8.245], [1.002, 10.329, 8.092], [6.972, 3.557, 11.618], [3.392, 6.002, 7.475], [3.493, 7.612, 7.751], [4.829, 5.874, 12.854], [0.441, 7.893, 5.798], [5.853, 1.203, 6.283], [0.282, 7.858, 7.44], [1.754, 5.787, 7.541], [6.083, 5.442, 6.74], [8.038, 6.638, 10.026], [5.183, 0.543, 10.608], [0.398, 6.431, 8.25], [9.341, 2.633, 6.222], [6.797, 4.383, 10.234], [3.719, 2.733, 10.157], [2.081, 8.043, 5.526], [0.166, 2.857, 7.124], [4.703, 9.292, 6.117], [3.028, 4.104, 9.705], [6.062, 10.117, 6.628], [10.09, 9.16, 5.217], [3.903, 9.197, 16.545], [6.029, 2.026, 8.744], [9.403, 6.884, 10.823], [9.2, 10.286, 5.993], [0.778, 9.521, 9.506], [1.471, 3.78, 9.335], [2.996, 0.727, 13.795], [9.614, 5.577, 7.654], [7.749, 10.257, 18.332], [4.465, 1.855, 11.285], [9.731, 2.386, 9.558], [6.267, 6.156, 8.183], [3.345, 7.727, 11.637], [4.55, 5.86, 6.273], [1.166, 9.156, 12.105], [10.116, 6.56, 5.286], [7.469, 5.895, 5.967], [5.995, 3.833, 6.744], [8.076, 2.392, 7.201], [6.265, 0.561, 9.404], [3.202, 9.61, 13.562], [9.087, 5.544, 6.078], [8.91, 1.463, 10.572], [3.85, 4.76, 8.444], [1.471, 1.08, 14.114], [9.419, 8.479, 11.088], [5.418, 6.65, 10.504], [0.114, 9.544, 10.964], [6.465, 2.39, 7.226], [8.193, 2.453, 11.643], [0.196, 6.539, 9.847], [7.18, 8.773, 17.983], [2.704, 7.126, 22.63], [4.666, 0.703, 22.654], [4.653, 0.53, 24.774], [8.145, 1.792, 26.352], [4.602, 9.881, 21.025], [6.306, 8.484, 21.36], [8.011, 5.962, 19.078], [6.391, 2.943, 26.781], [6.352, 1.85, 23.076], [1.416, 5.879, 18.995], [9.891, 4.378, 25.25], [10.035, 6.272, 19.387], [4.652, 5.78, 24.768], [9.898, 0.501, 26.727], [1.141, 0.535, 24.769], [4.647, 7.039, 26.35], [4.866, 4.553, 21.201], [4.653, 7.281, 21.012], [9.9, 8.193, 26.78], [8.148, 8.508, 24.966], [4.65, 8.507, 24.961], [6.409, 7.078, 22.86], [2.895, 4.278, 14.143], [4.646, 1.792, 26.353], [6.525, 4.595, 23.155], [4.6, 5.939, 22.605], [6.33, 9.79, 23.076], [8.2, 5.974, 22.55], [8.172, 2.073, 21.309], [1.142, 1.793, 26.351], [5.916, 9.416, 14.126], [1.142, 3.259, 24.96], [1.144, 7.043, 26.346], [4.04, 6.378, 15.644], [2.335, 7.596, 19.545], [1.24, 0.546, 22.587], [6.401, 0.502, 26.724], [4.644, 3.254, 24.958], [2.894, 5.75, 26.712], [9.898, 9.63, 25.253], [8.14, 5.785, 24.769], [2.893, 4.373, 25.247], [8.142, 3.258, 24.962], [1.136, 5.783, 24.766], [8.572, 4.387, 18.045], [2.883, 4.645, 23.135], [8.168, 2.548, 15.948], [8.004, 0.572, 22.622], [2.976, 9.773, 23.098], [2.895, 8.19, 26.778], [5.068, 1.959, 20.916], [6.813, 3.895, 17.015], [9.845, 4.694, 23.109], [6.395, 5.75, 26.726], [7.88, 5.171, 15.32], [6.395, 8.192, 26.783], [6.488, 3.289, 21.626], [6.4, 9.625, 25.255], [8.153, 0.535, 24.771], [3.0, 8.552, 21.281], [1.03, 5.885, 22.712], [6.393, 4.377, 25.252], [1.427, 5.177, 20.901], [9.892, 2.944, 26.78], [2.895, 0.501, 26.72], [8.146, 7.04, 26.354], [2.894, 2.942, 26.778], [7.829, 7.195, 20.806], [9.863, 10.265, 23.047], [1.147, 8.51, 24.956], [9.891, 5.751, 26.722], [2.898, 9.626, 25.253], [4.421, 7.213, 17.878], [2.97, 1.745, 22.754], [2.836, 3.252, 21.09], [1.367, 6.781, 16.933], [9.446, 6.082, 12.22], [7.898, 9.806, 21.068], [2.319, 2.888, 16.288], [6.215, 0.708, 16.523], [3.0, 3.27, 17.799], [4.116, 0.957, 14.937], [3.067, 1.797, 18.907], [5.574, 4.017, 15.215], [0.472, 9.016, 15.418], [0.71, 2.029, 21.392], [4.868, 3.133, 17.606], [9.745, 3.096, 19.896], [9.807, 3.717, 13.908], [2.055, 7.308, 13.852], [9.855, 1.521, 18.06], [6.377, 8.577, 16.615], [7.172, 2.284, 18.352], [3.274, 5.151, 18.206], [5.227, 10.017, 15.582], [1.304, 9.688, 21.074], [9.985, 7.159, 22.319], [4.357, 5.096, 14.484], [8.362, 1.183, 17.189], [9.953, 0.504, 11.423], [7.921, 4.69, 20.849], [9.844, 1.26, 14.179], [9.793, 8.588, 20.412], [9.98, 6.489, 14.714], [8.833, 5.144, 13.851], [8.907, 0.077, 15.858], [0.912, 7.377, 15.318], [6.032, 8.604, 19.15], [1.326, 3.774, 18.741], [5.272, 0.891, 18.889], [6.296, 5.634, 17.986]]}, "structure_after_r2SCAN": {"cell_angstrom": [10.5, 10.5, 32.0], "elements": "O O Si O O O O Si Si O O Si O O O Si O O Si Si Si O O Si O O O Si O O Si Si O O O O O Si Si O O O Si Si O O Si O O Si O O O O O O O O O Si O Si Si O O O O Si Si O O Si O Hf O Hf O Hf Hf O O Hf Hf O O O O Hf O O O O O O O Hf O Hf O Hf O Hf O O Hf O O Hf O O O Hf O Hf O O O O O Hf O O O Hf O O O O Hf Hf O Hf Hf Hf O O O Hf O O O O O Hf La O La O O O O O W O O O O O O La O O O O O O W O O W W O O La La O W O W O O La O", "tags": "011101000101001110010010000011001100010010101110111010100001101011110111112211121121222211222112111112122111222222221111121112121221121222211222111111111111111111111111111111111111111", "positions_angstrom": [[2.293, 9.936, 7.193], [7.841, 0.539, 9.922], [4.144, 6.292, 11.492], [3.164, 5.138, 10.911], [10.026, 10.475, 7.398], [8.399, 7.716, 18.175], [7.614, 9.796, 6.089], [3.198, 8.731, 6.598], [0.568, 2.601, 8.666], [3.485, 1.415, 12.374], [9.346, 1.275, 5.301], [2.406, 8.407, 12.758], [1.461, 1.271, 8.674], [9.196, 4.045, 5.432], [5.668, 2.826, 11.949], [6.627, 5.938, 9.738], [7.44, 4.642, 12.808], [6.15, 9.936, 8.245], [1.002, 10.329, 8.092], [7.041, 3.608, 11.643], [3.392, 6.002, 7.475], [3.493, 7.612, 7.751], [4.812, 5.858, 12.902], [0.441, 7.893, 5.798], [5.853, 1.203, 6.283], [0.282, 7.858, 7.44], [1.754, 5.787, 7.541], [6.083, 5.442, 6.74], [8.004, 6.697, 10.001], [5.25, 0.537, 10.624], [0.398, 6.431, 8.25], [9.341, 2.633, 6.222], [6.86, 4.392, 10.228], [3.759, 2.691, 10.125], [2.081, 8.043, 5.526], [0.166, 2.857, 7.124], [4.703, 9.292, 6.117], [3.053, 4.064, 9.707], [6.062, 10.117, 6.628], [10.09, 9.16, 5.217], [3.906, 9.007, 16.406], [6.029, 2.026, 8.744], [9.365, 6.984, 10.791], [9.2, 10.286, 5.993], [0.842, 9.521, 9.501], [1.497, 3.764, 9.319], [3.061, 0.673, 13.754], [9.614, 5.577, 7.654], [7.778, 10.184, 18.233], [4.532, 1.861, 11.281], [9.724, 2.441, 9.543], [6.267, 6.156, 8.183], [3.25, 7.616, 11.649], [4.55, 5.86, 6.273], [1.092, 9.056, 12.097], [10.116, 6.56, 5.286], [7.469, 5.895, 5.967], [5.995, 3.833, 6.744], [8.076, 2.392, 7.201], [6.303, 0.566, 9.407], [3.221, 9.572, 13.436], [9.087, 5.544, 6.078], [8.947, 1.502, 10.584], [3.85, 4.76, 8.444], [1.535, 1.021, 14.05], [9.36, 8.59, 10.934], [5.382, 6.599, 10.516], [0.122, 9.577, 10.942], [6.465, 2.39, 7.226], [8.258, 2.496, 11.667], [0.165, 6.561, 9.837], [7.173, 8.704, 17.943], [2.667, 7.058, 22.574], [4.656, 0.636, 22.631], [4.641, 0.467, 24.752], [8.133, 1.729, 26.331], [4.587, 9.825, 20.978], [6.292, 8.421, 21.346], [8.002, 5.907, 19.08], [6.379, 2.88, 26.76], [6.33, 1.794, 23.056], [1.394, 5.806, 19.008], [9.88, 4.314, 25.229], [10.017, 6.231, 19.376], [4.641, 5.717, 24.747], [9.886, 0.438, 26.705], [1.13, 0.472, 24.748], [4.635, 6.976, 26.328], [4.865, 4.5, 21.197], [4.646, 7.224, 21.0], [9.889, 8.13, 26.758], [8.137, 8.445, 24.945], [4.638, 8.444, 24.94], [6.391, 7.025, 22.851], [3.066, 3.884, 13.904], [4.634, 1.729, 26.331], [6.529, 4.532, 23.134], [4.575, 5.881, 22.59], [6.318, 9.729, 23.046], [8.183, 5.911, 22.55], [8.167, 2.014, 21.3], [1.131, 1.729, 26.33], [5.896, 9.241, 14.044], [1.13, 3.196, 24.938], [1.133, 6.98, 26.325], [3.892, 5.963, 15.687], [2.339, 7.523, 19.493], [1.236, 0.476, 22.563], [6.39, 0.438, 26.703], [4.633, 3.191, 24.936], [2.883, 5.687, 26.69], [9.886, 9.566, 25.232], [8.129, 5.722, 24.748], [2.882, 4.31, 25.226], [8.131, 3.195, 24.94], [1.125, 5.72, 24.745], [8.535, 4.326, 18.04], [2.868, 4.585, 23.103], [8.188, 2.601, 15.923], [7.991, 0.509, 22.599], [2.974, 9.702, 23.06], [2.884, 8.127, 26.756], [5.069, 1.896, 20.866], [6.797, 3.878, 16.98], [9.824, 4.619, 23.083], [6.384, 5.687, 26.704], [7.802, 5.32, 15.334], [6.384, 8.129, 26.762], [6.484, 3.226, 21.615], [6.389, 9.562, 25.234], [8.141, 0.471, 24.75], [2.99, 8.489, 21.244], [1.012, 5.803, 22.702], [6.382, 4.314, 25.231], [1.367, 5.062, 20.884], [9.881, 2.881, 26.758], [2.884, 0.438, 26.698], [8.135, 6.977, 26.332], [2.882, 2.878, 26.756], [7.809, 7.137, 20.8], [9.85, 10.203, 22.998], [1.136, 8.446, 24.934], [9.88, 5.688, 26.7], [2.887, 9.562, 25.231], [4.402, 7.097, 17.839], [2.968, 1.679, 22.723], [2.847, 3.186, 21.056], [1.286, 6.553, 16.891], [9.415, 6.278, 12.228], [7.866, 9.766, 21.023], [2.211, 2.938, 16.213], [6.251, 0.589, 16.432], [2.955, 3.234, 17.73], [4.159, 0.838, 14.919], [3.058, 1.739, 18.795], [5.717, 3.86, 15.074], [0.696, 9.088, 15.821], [0.716, 1.945, 21.354], [4.804, 3.158, 17.449], [9.747, 3.066, 19.924], [9.921, 4.101, 14.047], [1.975, 7.335, 13.937], [9.775, 1.498, 18.02], [6.402, 8.48, 16.552], [7.091, 2.222, 18.254], [3.266, 5.065, 18.307], [5.261, 9.855, 15.519], [1.298, 9.623, 21.043], [9.975, 7.085, 22.307], [4.383, 4.844, 14.42], [8.314, 1.14, 17.106], [10.034, 0.563, 11.371], [7.912, 4.632, 20.832], [10.017, 1.66, 14.334], [9.78, 8.539, 20.422], [9.771, 6.9, 14.744], [8.793, 5.408, 13.902], [8.98, 0.184, 15.706], [0.858, 7.453, 15.424], [6.0, 8.576, 19.087], [1.29, 3.709, 18.678], [5.252, 0.815, 18.861], [6.285, 5.608, 17.966]]}, "run_times": ["melt and quench of 2 cells with the learned potential PET-MAD, 64 runs (183 atoms): 2,870 to 6,989 s each on 4 vCPUs (AMD EPYC, Intel Xeon).", "r²SCAN relaxation, 127 runs (183 atoms): 169 to 1,057 s each on 16 vCPUs (AMD EPYC, Intel Xeon).", "HSE06 single point, 3 runs (183 atoms): 567 to 1,254 s each on 16 vCPUs (AMD EPYC, Intel Xeon)."]}